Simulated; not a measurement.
{"series": "Guests put into the same voids of amorphous W₂N, in which only the guest changes", "guest": "Hf", "host": "amorphous W₂N", "what": "One extra Hf atom, put in turn into each cell's roomiest void and the roomiest that lies 4.5 Å or more from that, and the lowest way that was found out of the place in which it comes to rest. That can be the site of a host atom, which it has pushed away. These are single hops, often uphill or with neighbours moving too, and not a path across the film.", "method": "Plane-wave PAW DFT in our DFT code, in neutral cells at the host's own lattice, with a Gaussian smearing of 0.1 eV and no vibrational terms. r²SCAN relaxed the atoms to about 0.025 eV/Å, and ran climbing-image elastic bands to 0.06, at the one k-point (¼, ¼, ¼) and without the program's default test that a top has only one unstable direction. Its energies are single points with a search for lower electronic states, on a shifted 2×2×2 mesh, with a smooth cutoff centred on 510 eV, and are extrapolated to no smearing. PBEsol and RPBE have the same structures, scaled to the host's volume in that functional, with no relaxation or search of their own, so a very low barrier can come out negative. They start from r²SCAN's state, or for a foreign guest from V to Ni afresh, with a moment on it.", "search": "The learned potential PET-MAD-S 1.6 let the guest fall, up to six times, to any lower state that it found within 2 Å or behind a barrier under 0.3 eV. It then pulled it in up to 16 directions until it rested in a well 2 Å or more away, and relaxed up to six of those paths. r²SCAN ran up to four of the lowest. From r²SCAN's start, another learned potential then made bands to up to 32 points around the guest, and r²SCAN ran up to three of the lowest. Where r²SCAN met a lower start, both searches proposed again from there, for up to six rounds in all. r²SCAN's lowest band from the last start that moves the guest 1.8 Å or more is given, with any that ends in a well preferred.", "definitions": "The solution energy is the cell's with the guest, less the host's and that of an atom of the guest's element. Where the host relaxed to a lower state once the guest was taken out, that state is the reference (host_settled_by_eV). The barrier is the path's top over its start, and the top over the element is the sum of those two. Any settling of the glass along the path counts in its top and end. Where the guest's resting place includes the chief moves of a still lower state, which the same cell reached once a guest was taken out in another run, that one is the reference (host_settled_in_another_run_by_eV). An element's reference is its crystal, relaxed in each functional: hexagonal close-packed Hf. A rate is (kT/h) exp(−barrier/kT), with that prefactor assumed, for a guest that is already at the start. It ignores the hop back, and so is no rate of diffusion. Neighbours lie within 0.45 Å of the sum of the two covalent radii. Charges and volumes are Bader's, and are null where the program warned of unstable basins at or beside the guest, and for Be, whose charges proved erratic. Moments are Hirshfeld's, and in a host that is otherwise no magnet a small one on the cell alone may be an artefact. atoms_near lists those within 3.6 Å of the guest, by their x, y and z from it in Å. band is at the one k-point, and gives each image's distance of the guest from its start in Å, and its energy in eV. Of the other bands, an unfinished one was usually stopped as too high, so its top is no saddle, and one to no well ends under 0.05 eV below its top. band's_warnings are the program's own codes. estimated_change_at_a_relaxed_volume_eV comes from the pressures and the bulk modulus, and isn't included in any value.", "lab_check": "This missed its check. It rests on three loose measurements of Cu's activation energy, with a mark of 25% on average. The last probably includes the energy of solution, and our mean top over the element is 58% under it. We found no value that we could use for amorphous Ta–N, Ta–Si–N, Ti–Si–N, W–N or a carbide. In 32 scored cases in metallic glasses the same barrier was on average 53% off, and too low in all. So these single hops' barriers and rates shouldn't be taken for those of long-range diffusion. No solution energy was checked.", "known_errors": "Sites differ, so in nitrides and carbides a case's mean solution energy has a standard error of about 0.24 eV (34% of its typical size), and its mean barrier one of 0.23 eV (18%). In other hosts those are 0.16 eV (26%) and 0.18 eV (16%). A missed path leaves a barrier too high, and a missed site leaves a solution energy too high and usually its barrier too low. A settling of the glass that no run exposed counts as binding, and leaves a solution energy too low. The later rounds of the search lowered the first round's top by over 0.1 eV in 161 of 791 voids. In 5% of hops the motion across the top is chiefly the host's, so the barrier of the guest's own step may differ. In 15 cases, a search twice as hard from another seed moved 90 solution energies by a mean of 0.24 eV (31% of their mean size): 22 down and 14 up by over 0.1 eV, and at worst by 2.0. It moved 88 barriers by a mean of 0.29 eV (22% of their mean size): 22 down and 24 up by over 0.1 eV, and at worst by 2.5. It moved those 15 cases' mean barriers by a mean of 0.16 eV (12% of their mean size). Going from the one k-point to the mesh moved 1309 barriers of voids and vacancies by a mean of 0.05 eV (5% of their mean size), and a 3×3×3 mesh then moved 16 voids' barriers by a mean of 0.02 eV (1% of their mean size). VASP's r²SCAN, on the same structures, differed from 23 barriers by a mean of 0.005 eV (0.5% of their mean size). The test of a top's order left 13 voids' barriers unchanged, 12 of them in metallic glasses. Three more, in trial cells of nitrides, gave no comparison, as the repeat found a lower start. No larger cell was tried.", "the_host": {"cells": "3 periodic cells with no surface, chosen from four or five for a low energy and no strong Bragg peak, though so small a cell can be partly ordered or demixed. Learned potentials quenched them from the melt (PET-MAD-S 1.6 at about 300 K/ps), with springs to keep hot anions from pairing. The learned PET-MAD-S 1.6 annealed each briefly and kept whichever of 520 or more local disturbances, swaps of unlike atoms among them, lowered it, and r²SCAN relaxed it to about zero stress. Such a glass can still settle further, and a deposited film can be more porous, less pure or crystalline.", "atoms_in_a_cell": {"N": 36, "W": 72}, "in_r²SCAN_without_spin": {"density_g_cm3": 16.05, "one_cell's_rough_bulk_modulus_GPa": 280, "states_at_the_Fermi_level_per_eV_and_atom": 0.44, "mean_Bader_charges_e": {"N": -1.51, "W": 0.76}}}, "over_the_voids": {"solution_energy_eV": {"count": 6, "r²SCAN's_range": [-2.66], "r²SCAN's_standard_error": 0.41, "methods'_agreement_beyond_0.05_eV": {"on_each_member's_sign": {"agree": 5, "disagree": 0, "too_close_to_tell": 1}, "on_each_pair's_order": {"agree": 15, "disagree": 0}}}, "barrier_eV": {"count": 6, "r²SCAN's_range": [0.93, 3.92], "r²SCAN's_standard_error": 0.4, "methods'_agreement_beyond_0.05_eV": {"on_each_member's_sign": {"agree": 6, "disagree": 0}, "on_each_pair's_order": {"agree": 13, "disagree": 1, "too_close_to_tell": 1}}}, "top_over_the_element_eV": {"count": 6, "r²SCAN's_range": [-0.49, 1.86], "r²SCAN's_standard_error": 0.43, "methods'_agreement_beyond_0.05_eV": {"on_each_member's_sign": {"agree": 6, "disagree": 0}, "on_each_pair's_order": {"agree": 12, "disagree": 0, "too_close_to_tell": 3}}}}, "voids": [{"cell": 1, "solution_energy_eV": {"r²SCAN": -2.66, "PBEsol": -3.3, "RPBE": -2.42}, "barrier_eV": {"r²SCAN": 2.17, "PBEsol": 2.56, "RPBE": 1.92}, "top_over_the_element_eV": {"r²SCAN": -0.49, "PBEsol": -0.74, "RPBE": -0.5}, "end_over_start_eV": {"r²SCAN": 2.1, "PBEsol": 2.5, "RPBE": 1.81}, "log10_of_the_hop's_rate_per_s": {"100 °C": {"r²SCAN": -16.4, "PBEsol": -21.7, "RPBE": -13.0, "spread": 8.7}, "400 °C": {"r²SCAN": -3.1, "PBEsol": -6.0, "RPBE": -1.2, "spread": 4.8}}, "host_settled_in_another_run_by_eV": {"r²SCAN": 0.38}, "in_r²SCAN": {"start's_distance_from_the_void_Å": 0.4, "at_the_start": {"neighbours": {"N": {"count": 4, "shortest_Å": 2.07, "mean_Å": 2.21}, "W": {"count": 10, "shortest_Å": 2.84, "mean_Å": 3.15}}, "charge_e": 1.96, "volume_Å³": 12.0, "moment_μB": 0.0}, "host_atoms_displaced_over_1_Å_at_the_start": {"N": 2, "W": 1}, "rise_in_the_cell's_pressure_on_insertion_GPa": 1.46, "estimated_change_at_a_relaxed_volume_eV": {"solution_energy": -0.04, "barrier": -0.29}, "at_the_top": {"neighbours": {"N": {"count": 4, "shortest_Å": 2.01, "mean_Å": 2.28}, "W": {"count": 10, "shortest_Å": 2.86, "mean_Å": 3.2}}, "charge_e": 1.91, "volume_Å³": 12.8, "moment_μB": 0.0}, "moving_most_across_the_top": "the guest", "at_the_end": {"neighbours": {"N": {"count": 3, "shortest_Å": 2.02, "mean_Å": 2.09}, "W": {"count": 11, "shortest_Å": 2.78, "mean_Å": 3.23}}, "charge_e": 1.89, "volume_Å³": 12.5, "moment_μB": 0.0}, "jump_Å": 2.43, "neighbours_left_behind": 7, "other_atoms_that_moved_over_1_Å": ["W 1.9", "W 1.0"], "band": [[0.0, 0.0], [0.2, 0.15], [0.2, 0.17], [0.1, 0.19], [0.2, 0.79], [0.3, 1.11], [0.3, 1.15], [0.8, 1.6], [1.6, 2.13], [2.1], [2.33]], "other_bands'_tops_eV": ["4.10", "4.10", "4.16", "4.85 (unfinished)"], "moved_with_spin": false, "rise_in_the_cell's_pressure_from_start_to_top_GPa": 2.92}}, {"cell": 1, "solution_energy_eV": {"r²SCAN": -1.21, "PBEsol": -1.45, "RPBE": -0.87}, "barrier_eV": {"r²SCAN": 0.93, "PBEsol": 0.75, "RPBE": 0.71}, "top_over_the_element_eV": {"r²SCAN": -0.28, "PBEsol": -0.7, "RPBE": -0.16}, "end_over_start_eV": {"r²SCAN": -0.02, "PBEsol": -0.17, "RPBE": -0.17}, "log10_of_the_hop's_rate_per_s": {"100 °C": {"r²SCAN": 0.3, "PBEsol": 2.8, "RPBE": 3.3, "spread": 3.0}, "400 °C": {"r²SCAN": 6.2, "PBEsol": 7.5, "RPBE": 7.9, "spread": 1.7}}, "in_r²SCAN": {"start's_distance_from_the_void_Å": 0.7, "at_the_start": {"neighbours": {"N": {"count": 5, "shortest_Å": 2.21, "mean_Å": 2.27}, "W": {"count": 10, "shortest_Å": 2.75, "mean_Å": 3.2}}, "charge_e": 1.9, "volume_Å³": 12.0, "moment_μB": 0.0}, "host_atoms_displaced_over_1_Å_at_the_start": {"N": 1, "W": 2}, "rise_in_the_cell's_pressure_on_insertion_GPa": 1.64, "estimated_change_at_a_relaxed_volume_eV": {"solution_energy": -0.04, "barrier": -0.02}, "at_the_top": {"neighbours": {"N": {"count": 4, "shortest_Å": 2.07, "mean_Å": 2.39}, "W": {"count": 10, "shortest_Å": 2.88, "mean_Å": 3.16}}, "charge_e": 1.82, "volume_Å³": 13.6, "moment_μB": 0.0}, "moving_most_across_the_top": "the guest", "at_the_end": {"neighbours": {"N": {"count": 4, "shortest_Å": 2.09, "mean_Å": 2.23}, "W": {"count": 10, "shortest_Å": 2.83, "mean_Å": 3.05}}, "charge_e": 1.81, "volume_Å³": 12.3, "moment_μB": 0.0}, "jump_Å": 2.89, "neighbours_left_behind": 10, "other_atoms_that_moved_over_1_Å": [], "band": [[0.0, 0.0], [0.1, 0.2], [0.4, 0.41], [0.6, 0.63], [0.8, 0.36], [0.9, 0.5], [1.4, 0.9], [1.8, 0.78], [2.2], [2.7, 0.35], [2.9, 0.15]], "other_bands'_tops_eV": ["1.18", "1.56 (unfinished)", "1.79 (unfinished)", "2.21 (unfinished)"], "moved_with_spin": false, "rise_in_the_cell's_pressure_from_start_to_top_GPa": 0.26}}, {"cell": 2, "solution_energy_eV": {"r²SCAN": -1.7, "PBEsol": -1.53, "RPBE": -1.34}, "barrier_eV": {"r²SCAN": 2.5, "PBEsol": 2.66, "RPBE": 2.16}, "top_over_the_element_eV": {"r²SCAN": 0.8, "PBEsol": 1.13, "RPBE": 0.82}, "end_over_start_eV": {"r²SCAN": 0.79, "PBEsol": 0.81, "RPBE": 0.33}, "log10_of_the_hop's_rate_per_s": {"100 °C": {"r²SCAN": -20.9, "PBEsol": -23.0, "RPBE": -16.2, "spread": 6.8}, "400 °C": {"r²SCAN": -5.6, "PBEsol": -6.7, "RPBE": -3.0, "spread": 3.7}}, "in_r²SCAN": {"start's_distance_from_the_void_Å": 1.6, "at_the_start": {"neighbours": {"N": {"count": 7, "shortest_Å": 2.1, "mean_Å": 2.31}, "W": {"count": 11, "shortest_Å": 2.9, "mean_Å": 3.28}}, "charge_e": 2.29, "volume_Å³": 10.8, "moment_μB": 0.0}, "host_atoms_displaced_over_1_Å_at_the_start": {"N": 2, "W": 1}, "rise_in_the_cell's_pressure_on_insertion_GPa": 2.79, "estimated_change_at_a_relaxed_volume_eV": {"solution_energy": -0.13, "barrier": -0.61}, "at_the_top": {"neighbours": {"N": {"count": 4, "shortest_Å": 2.06, "mean_Å": 2.14}, "W": {"count": 9, "shortest_Å": 2.88, "mean_Å": 3.29}}, "charge_e": 2.01, "volume_Å³": 13.4, "moment_μB": 0.0}, "moving_most_across_the_top": "the guest", "at_the_end": {"neighbours": {"N": {"count": 4, "shortest_Å": 2.15, "mean_Å": 2.19}, "W": {"count": 12, "shortest_Å": 2.78, "mean_Å": 3.2}}, "charge_e": 1.99, "volume_Å³": 11.8, "moment_μB": 0.0}, "jump_Å": 3.8, "neighbours_left_behind": 15, "other_atoms_that_moved_over_1_Å": ["W 2.8", "W 1.3", "N 1.3", "N 1.2"], "band": [[0.0, 0.0], [1.0, 0.16], [1.4, 0.11], [1.5, 0.07], [1.3, 0.51], [1.4, 0.85], [1.3, 1.03], [1.5, 1.34], [2.5, 2.43], [3.5, 1.57], [3.8, 0.76]], "band's_warnings": ["neb_end_point"], "other_bands'_tops_eV": ["2.70 (unfinished)", "3.31 (unfinished)"], "moved_with_spin": false, "rise_in_the_cell's_pressure_from_start_to_top_GPa": 3.99}}, {"cell": 2, "took_the_site_of_a_host_atom": "W", "barrier_eV": {"PBEsol": 1.87, "RPBE": 1.36}, "end_over_start_eV": {"PBEsol": 1.7, "RPBE": 1.16}, "log10_of_the_hop's_rate_per_s": {"100 °C": {"r²SCAN": -10.4, "PBEsol": -12.4, "RPBE": -5.4, "spread": 7.0}, "400 °C": {"r²SCAN": 0.2, "PBEsol": -0.9, "RPBE": 3.0, "spread": 3.9}}, "in_r²SCAN": {"start's_distance_from_the_void_Å": 2.0, "at_the_start": {"neighbours": {"N": {"count": 5, "shortest_Å": 2.12, "mean_Å": 2.19}, "W": {"count": 10, "shortest_Å": 2.86, "mean_Å": 3.13}}, "charge_e": 1.95, "volume_Å³": 11.1, "moment_μB": 0.0, "atoms_near": "N -1.35 0.82 -1.40; N 0.67 2.00 0.35; N 2.09 -0.56 -0.14; N -0.17 -0.25 2.21; N -2.17 -0.69 0.34; W -0.38 1.76 2.22; W 1.45 -2.42 0.56; W -2.03 -1.13 -1.70; W -1.09 -1.99 1.77; W -2.56 1.46 0.20; W 2.41 1.29 -1.11; W 0.66 -2.29 -2.24; W -0.26 2.13 -2.55; W 3.11 -0.15 1.54"}, "host_atoms_displaced_over_1_Å_at_the_start": {"N": 2, "W": 2}, "rise_in_the_cell's_pressure_on_insertion_GPa": 3.57, "estimated_change_at_a_relaxed_volume_eV": {"solution_energy": -0.21, "barrier": -0.41}, "at_the_top": {"neighbours": {"N": {"count": 5, "shortest_Å": 2.07, "mean_Å": 2.29}, "W": {"count": 11, "shortest_Å": 2.72, "mean_Å": 3.3}}, "charge_e": 1.85, "volume_Å³": 13.7, "moment_μB": 0.0, "atoms_near": "N 0.89 0.34 1.84; N -2.10 -0.24 -0.29; N 2.07 0.66 -0.69; N -0.70 0.97 -1.97; N 0.01 2.65 -0.13; W 1.16 0.15 -2.46; W -2.25 0.06 1.68; W -0.17 2.17 1.85; W -2.09 -0.48 -2.21; W 2.96 -1.04 -0.06; N -1.83 -2.31 1.41; W 2.12 2.70 -0.27; W -0.05 -0.26 3.49; N -0.47 -0.95 -3.35; W -0.14 2.84 -2.16; W -1.06 -3.43 -0.14"}, "moving_most_across_the_top": "the guest", "at_the_end": {"neighbours": {"N": {"count": 5, "shortest_Å": 2.1, "mean_Å": 2.2}, "W": {"count": 10, "shortest_Å": 2.68, "mean_Å": 3.2}}, "charge_e": 1.92, "volume_Å³": 12.9, "moment_μB": 0.0}, "jump_Å": 2.59, "neighbours_left_behind": 9, "other_atoms_that_moved_over_1_Å": ["N 1.7", "N 1.6", "W 1.5", "N 1.4"], "band": [[0.0, 0.0], [0.3, 0.62], [0.2, 0.64], [0.2, 0.73], [0.3, 0.64], [0.7, 1.15], [0.6, 0.53], [0.8, 0.19], [1.0, 0.33], [2.2, 1.69], [2.6, 1.59]], "other_bands'_tops_eV": ["2.13", "2.35 (unfinished)", "2.82 (unfinished)", "3.12 (unfinished)"], "moved_with_spin": false, "rise_in_the_cell's_pressure_from_start_to_top_GPa": 2.64}}, {"cell": 3, "solution_energy_eV": {"r²SCAN": -2.15, "PBEsol": -2.14, "RPBE": -1.62}, "barrier_eV": {"r²SCAN": 3.92, "PBEsol": 3.82, "RPBE": 3.34}, "top_over_the_element_eV": {"r²SCAN": 1.77, "PBEsol": 1.68}, "end_over_start_eV": {"r²SCAN": 2.87, "PBEsol": 2.7, "RPBE": 2.39}, "log10_of_the_hop's_rate_per_s": {"100 °C": {"r²SCAN": -40.0, "PBEsol": -38.7, "RPBE": -32.2, "spread": 7.8}, "400 °C": {"r²SCAN": -16.2, "PBEsol": -15.5, "RPBE": -11.8, "spread": 4.4}}, "host_settled_by_eV": {"r²SCAN": 0.18}, "in_r²SCAN": {"start's_distance_from_the_void_Å": 0.8, "at_the_start": {"neighbours": {"N": {"count": 5, "shortest_Å": 2.05, "mean_Å": 2.27}, "W": {"count": 11, "shortest_Å": 2.84, "mean_Å": 3.29}}, "charge_e": 2.13, "volume_Å³": 11.9, "moment_μB": 0.0}, "host_atoms_displaced_over_1_Å_at_the_start": {"N": 3, "W": 1}, "rise_in_the_cell's_pressure_on_insertion_GPa": 1.63, "estimated_change_at_a_relaxed_volume_eV": {"solution_energy": -0.03, "barrier": -0.27}, "at_the_top": {"neighbours": {"N": {"count": 5, "shortest_Å": 2.02, "mean_Å": 2.23}, "W": {"count": 6, "shortest_Å": 2.73, "mean_Å": 2.91}}, "charge_e": 2.05, "volume_Å³": 11.7, "moment_μB": 0.0}, "moving_most_across_the_top": "the guest", "at_the_end": {"neighbours": {"N": {"count": 5, "shortest_Å": 2.04, "mean_Å": 2.16}, "W": {"count": 13, "shortest_Å": 2.81, "mean_Å": 3.37}}, "charge_e": 2.13, "volume_Å³": 11.3, "moment_μB": 0.0}, "jump_Å": 2.91, "neighbours_left_behind": 9, "other_atoms_that_moved_over_1_Å": ["W 2.7", "N 1.2"], "band": [[0.0, 0.0], [0.1, 1.39], [0.2, 1.1], [0.3, 0.54], [0.8, 1.33], [0.9, 1.23], [1.0, 1.35], [1.3, 2.1], [2.3, 3.84], [2.8, 3.49], [2.9, 2.81]], "other_bands'_tops_eV": ["5.23 (unfinished)"], "proposed_paths_that_gave_no_band": 1, "moved_with_spin": false, "rise_in_the_cell's_pressure_from_start_to_top_GPa": 2.95}}, {"cell": 3, "solution_energy_eV": {"r²SCAN": -0.48, "PBEsol": -0.66, "RPBE": -0.38}, "barrier_eV": {"r²SCAN": 2.34, "PBEsol": 2.39, "RPBE": 2.15}, "top_over_the_element_eV": {"r²SCAN": 1.86, "PBEsol": 1.73, "RPBE": 1.76}, "end_over_start_eV": {"r²SCAN": 2.08, "PBEsol": 2.1, "RPBE": 2.21}, "log10_of_the_hop's_rate_per_s": {"100 °C": {"r²SCAN": -18.7, "PBEsol": -19.4, "RPBE": -16.1, "spread": 3.3}, "400 °C": {"r²SCAN": -4.4, "PBEsol": -4.7, "RPBE": -2.9, "spread": 1.8}}, "in_r²SCAN": {"start's_distance_from_the_void_Å": 2.0, "at_the_start": {"neighbours": {"N": {"count": 5, "shortest_Å": 2.04, "mean_Å": 2.14}, "W": {"count": 8, "shortest_Å": 2.95, "mean_Å": 3.37}}, "charge_e": 2.33, "volume_Å³": 11.6, "moment_μB": 0.0}, "host_atoms_displaced_over_1_Å_at_the_start": {"N": 5, "W": 4}, "rise_in_the_cell's_pressure_on_insertion_GPa": 4.69, "estimated_change_at_a_relaxed_volume_eV": {"solution_energy": -0.36, "barrier": -0.12}, "at_the_top": {"neighbours": {"N": {"count": 6, "shortest_Å": 2.02, "mean_Å": 2.36}, "W": {"count": 8, "shortest_Å": 2.87, "mean_Å": 3.22}}, "charge_e": 2.18, "volume_Å³": 12.4, "moment_μB": 0.0}, "moving_most_across_the_top": "the guest", "at_the_end": {"neighbours": {"N": {"count": 5, "shortest_Å": 2.06, "mean_Å": 2.28}, "W": {"count": 9, "shortest_Å": 2.88, "mean_Å": 3.23}}, "charge_e": 2.18, "volume_Å³": 12.1, "moment_μB": 0.0}, "jump_Å": 1.99, "neighbours_left_behind": 8, "other_atoms_that_moved_over_1_Å": [], "band": [[0.0, 0.0], [0.1, 0.2], [0.1, 0.37], [0.6, 1.49], [1.2, 2.28], [1.7, 2.35], [1.9, 2.33], [1.9, 2.32], [1.9, 2.18], [2.0, 2.06]], "other_bands'_tops_eV": ["2.44", "2.60", "2.71", "2.42 (to no well)", "5.38 (unfinished)"], "moved_with_spin": false, "rise_in_the_cell's_pressure_from_start_to_top_GPa": 0.75}}], "run_times": ["a search for paths on the learned potential PET-MAD-S 1.6 (109 atoms): 6,400 s on 16 vCPUs (AMD EPYC).", "r²SCAN relaxations and elastic bands in our DFT code, for a guest in a void, 9 runs (109 atoms): 40 to 139 s each on one H100.", "searches for saddles and their ends with a learned potential, and not DFT, 8 runs (109 atoms): 9 to 127 s each on one shared H100.", "r²SCAN relaxations and elastic bands in our DFT code, for a guest in a void, 7 runs (109 atoms): 768 to 3,867 s each on 16 vCPUs (AMD EPYC, Intel Xeon).", "a search for paths on the learned potential PET-MAD-S 1.6, 4 runs (109 atoms): 1,604 to 2,218 s each on 4 vCPUs (AMD EPYC, Intel Xeon).", "searches for lower electronic states, and single points in r²SCAN, PBEsol and RPBE, in our DFT code, 2 runs (109 atoms): 95 s each on one H100.", "searches for lower electronic states, and single points in r²SCAN, PBEsol and RPBE, in our DFT code, 5 runs (108 to 109 atoms): 1,219 to 8,084 s each on 16 vCPUs (AMD EPYC, Intel Xeon).", "r²SCAN relaxation of an element's crystal in our DFT code (2 atoms): 15 s on 8 vCPUs (AMD EPYC).", "PBEsol relaxation of an element's crystal in our DFT code (2 atoms): 10 s on 8 vCPUs (AMD EPYC).", "RPBE relaxation of an element's crystal in our DFT code (2 atoms): 11 s on 8 vCPUs (AMD EPYC).", "searches for lower electronic states, and single points in r²SCAN, PBEsol and RPBE, in our DFT code, 3 runs (108 atoms): 32 to 42 s each on one H200."]}